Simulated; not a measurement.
{"formula": "CaH2P2O7", "space_group": "C2/c", "property": "point defect", "of": {"defect": "F on O's site", "site": ["O", "8f", 0.0918, 0.24, 0.6049]}, "method": {"name": "HSE06 supercell at one k-point, with the atoms held where r²SCAN left them after a search in PBEsol, and corrected for its size", "program": "VASP 6.6.1, with our DFT code for the band gap and the permittivities, and pydefect 0.10.1 for the correction"}, "notes": ["Only the nearest neighbours are listed, so longer bonds may be left out.", "The remaining notes are on the crystal's structure and ground state.", "The gap in r²SCAN is typically 20 to 30% too narrow, by our tests."], "caution": "Some of these results are doubtful; see the notes after them.", "values": {"host_band_gap_eV": 7.7, "stable_charges": [1, -1], "transition_levels": [{"charges": "+1/-1", "above_valence_band_eV": 4.91, "below_conduction_band_eV": 2.79}]}, "structure": {"cell": {"a": 7.355, "b": 8.094, "c": 9.81, "beta": 100.97}, "sites": [["Ca", "4a", 0, 0, 0], ["H", "8f", 0.2138, 0.293, 0.1509], ["P", "8f", 0.1643, 0.3849, 0.6907], ["O", "4e", 0, 0.5252, 0.25], ["O", "8f", 0.0918, 0.24, 0.6049], ["O", "8f", 0.1949, 0.1728, 0.174], ["O", "8f", 0.2433, 0.0206, 0.8755]], "relaxed_in": "r²SCAN", "starting_structure": "a calculated one from the Materials Project"}, "ground_state": {"method": "r²SCAN", "program": "our DFT code", "energy_above_hull_meV_per_atom": 0, "magnetic_order": "none"}, "notes_on_the_results": {"notes": ["Charges from +1 to −1 were calculated, in a supercell of 96 atoms whose images lie 10.9 Å apart. There, at one mean-value k-point, away from Γ, VASP relaxed 13 defect structures with PBEsol, and then, with r²SCAN, the best at each charge that the defect held. A relaxation stops, often at its first step in the second functional, once it is predicted to gain under 4 meV more in the first or 8 meV in the second, and that gain is counted. One that runs out of steps may have up to 50 meV left. The size correction (after Kumagai and Oba) uses a static permittivity of 5.0 to 7.0 by axis. Of three sites it is on the one that is lowest at a charge of +1, by 0.18 and 1.23 eV in PBEsol. Its other charges were started only there, and on another site its levels may differ. Of the four sites that O has, only three were calculated.", "VASP then ran HSE06 on three of the defect's structures and on the perfect cell, with the atoms held. Those are the states that were stable in r²SCAN or might become so, and the hybrid hasn't tested any other charge. The valence-band top is the perfect cell's highest level, moved by r²SCAN's step from its k-point to the true top, and the gap of 7.7 eV is HSE06's by our DFT code.", "As the Fermi level rises through the gap, the defect's charge goes from +1 to −1. (+1/−1) lies 4.91 eV above the valence-band top and 2.79 eV below the conduction-band bottom. It takes more than one electron at once (negative U), and there the charge 0 lies 0.72 eV higher.", "Counting from the valence-band top, the study from r²SCAN's energies, in the same gap, has (+1/−1) at 4.79 eV.", "At a charge of +1, it has 1 P at 1.59 Å, where O had 1 P at 1.48 Å and 1 Ca at 2.24 Å (of which 1 Ca is now 2.45 Å away). At a charge of −1, it has 1 P at 1.93 Å and 1 Ca at 2.38 Å, where O had 1 P at 1.48 Å and 1 Ca at 2.24 Å, and lies 1.3 Å off the site.", "HSE06 often makes so wide a gap too narrow, by a few tenths of an eV or, in the widest, by over 2 eV, so levels may lie further from one edge or both than is given, and one just inside the true gap may be missed."], "on_the_method": {"known_error": "Twenty donors' levels were 0.13 eV from measured ones on average, but the eight deeper than 0.1 eV were 0.3 off and the worst 1.2."}}, "run_times": {"this_property": ["Our DFT code, r²SCAN single point (24 atoms, 30 k-points): 14 s on 4 vCPUs (AMD EPYC).", "Our DFT code, HSE06 single point with band energies (24 atoms, 18 k-points, bands at 1 k-point): 42 s on 16 vCPUs (AMD EPYC).", "Our DFT code, r²SCAN single point with band energies (24 atoms, 75 k-points, bands at 4 k-points): 4 s on 16 vCPUs (AMD EPYC).", "Our DFT code, r²SCAN DFPT Γ-point phonons, permittivity and Born charges with their ground state (24 atoms, 30 k-points, further k-points of its own for the field's response): 35 s on 16 vCPUs (AMD EPYC).", "pydefect, finite-size charge corrections, 14 runs: 2 to 4 s each on 4 vCPUs, summing to 34 s.", "Its runs, timed or not, include those on the perfect crystal, and the semilocal search for the defect's structures."]}}